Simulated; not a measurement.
{"step": "Ir(CH2CHCHCH2)(Cp)* → Ir(CH2CHCCH2)(Cp)* + H*", "abbreviations": {"Cp": "cyclopentadienyl, C5H5"}, "face": "Ir(211)", "about": "Part of a network of reactions for the thermal atomic layer deposition of Ir on itself. The slab was cut from the crystal at rev-vdW-DF2's lattice (a = 3.859 Å), and is 8.5 Å thick, with its lowest 50% of atoms held. It has (111) terraces three atoms wide, between (100) steps. In rev-vdW-DF2's tests of this slab with Cl, CO and an adatom, a finer k-mesh than the energies' moved an energy of adsorption by up to 0.008 eV (0.4%), a wider cell (where the site was the same) by 0.009 eV (0.5%), and more held layers by 0.02 eV (1.2%), where the percentages are of those energies' mean size.", "method": "Plane-wave PAW DFT in our DFT code. rev-vdW-DF2 made the structures and vibrations, from starts that learned potentials proposed, and r²SCAN+rVV10, optB88-vdW and RPBE are single points on those structures. optB88-vdW is close kin to rev-vdW-DF2, so their agreement shows little, and RPBE has no dispersion, so it binds large fragments too weakly. A star marks what is adsorbed. Each fragment is alone in its cell on a clean face, where a film that grows is crowded and rough. Energies are electronic, with no zero-point energy unless they say so. The slab is Ir120, with its lowest 60 atoms held, in a cell of 1.82 nm² by 27.5 Å, with a dipole correction. Its k-mesh is 2×2 shifted for structures and 2×2 shifted for energies, which are extrapolated from a Gaussian smearing of 0.2 eV. Each energy had a search for lower electronic states. rev-vdW-DF2's also tested for a magnet, and the other methods have spin only where it found one. Wavenumbers are with the slab held still, so by the reduced mass the stretch of a bond to one of its atoms is too low, by up to about half where that atom is much the lighter. Reactants and products are each at their lowest found, and apart, from runs that aren't among those timed here. For a metal complex that any cycle doses, a whole silane, H2, O2, O3 and N2O, that is only among the forms in which it lands from the gas. Free molecules and solids were relaxed in rev-vdW-DF2 too, in cells and meshes of their own, and each method has one cutoff for them and the slab. Atoms count as bonded within 1.22 times the sum of their covalent radii plus 0.1 Å, and hollows of different stacking aren't told apart.", "search": "The learned potential PET-MAD began 18 scans and 40 guesses with the bonds half made, and refined the lowest, which it also tried at 24 other places. Another learned potential climbed from 32 copies of the lowest tops. A second search began from a low pose of Ir(CH2CHCHCH2)(Cp)* that DFT had relaxed. DFT tried 4 of the lowest paths, and a lower one may exist. Moves between sites and conformers are taken to be faster than the step. One calculator jumped between all these structures, which is the likely cause of any warning on its trajectory's energy.", "known_errors": ["Against 15 barriers of small molecules on Ru, Rh, Ir and NiAl, derived from measurements (three are those of functionals that match molecular beams, one of them RPBE), the mean absolute error was 0.41 eV (46% of the mean size) in rev-vdW-DF2, 0.50 (55%) in r²SCAN+rVV10, 0.35 (39%) in optB88-vdW and 0.16 (18%) in RPBE. On average rev-vdW-DF2 put the 7 from the gas 0.56 eV (77%) too low, the 5 splittings on the surface 0.29 eV (31%) too low and the 3 recombinations 0.28 eV (22%) too high. In rev-vdW-DF2, 29 differences between them of over 0.2 eV (0.87 on average) were 58% off, and 86% had the right sign. So rev-vdW-DF2 missed our pass mark (0.2 eV and 25%, with differences under 50% off and 85% right in sign). RPBE met it. Trends between faces are barely tested. No measured case had a halogen, a precursor or a large ligand, or was on Mo or a silicide.", "In all 26 whole reactions that were checked against tabulated enthalpies (of metal halides, carbonyls and RuO₄), all four methods put the way from the gaseous precursor to the film too far uphill, by a mean 1.6 to 1.9 eV a molecule (47% to 57% of the mean size). Their spread doesn't show this error, and how it's shared among the steps is unknown.", "A random 162 steps were searched again on PET-MAD alone, about three times as hard and from another seed. In rev-vdW-DF2 its top was over 0.1 eV lower (about 14% of a typical barrier) in 24, and that much higher in 11. Only 10 of the lower ones were converged saddles that lead to the products, and those were at most 0.5 eV lower.", "As a test of the program alone, VASP made r²SCAN+rVV10 single points on the same structures for 1099 steps of smaller fragments without spin. Its barriers differed from our DFT code's by a mean 0.004 eV (0.6% of their mean size), and by at most 0.03."], "outcome": "The top is a saddle that was converged on DFT's forces, with a negative curvature along its mode. DFT relaxations from its two sides gave the structures before and after it. Those could stop at 0.05 eV/Å, so either may be a shelf and no true minimum. It's the highest point of a path of several stages, not all of which DFT followed.", "top_above_the_reactants_eV": {"rev-vdW-DF2": 0.28, "r²SCAN+rVV10": 0.33, "optB88-vdW": 0.25, "RPBE": 0.28, "range": "0.08 eV, 28% of their mean size (0.08 eV without RPBE)"}, "top_above_the_free_molecule_eV": {"rev-vdW-DF2": -4.18, "r²SCAN+rVV10": -4.78, "optB88-vdW": -4.05, "RPBE": -1.56, "range": "3.22 eV, 88% of their mean size (0.73 eV without RPBE)", "signs": "agree"}, "reaction_energy_eV": {"rev-vdW-DF2": -1.29, "r²SCAN+rVV10": -1.39, "optB88-vdW": -1.24, "RPBE": -1.4, "range": "0.16 eV, 12% of their mean size (0.15 eV without RPBE)", "signs": "agree"}, "rates": {"about": "By transition-state theory, at kT/h over the highest in free energy of the top and the two sides, with no tunnelling, diffusion or count of equivalent paths. Where two fragments meet, a constant is per site, and is to be multiplied by both coverages. The adsorbate's atoms vibrate harmonically on a rigid slab, with imaginary modes and those under 50 cm⁻¹ raised to that, which understates the entropy of what is loosely bound.", "°C": [200, 300, 400], "forward": {"rev-vdW-DF2_zero_point_change_to_the_top_eV": -0.13, "rev-vdW-DF2_prefactor_over_the_top_at_300_°C_per_s": "2.8e+13", "log10_rate_constant_per_s": {"rev-vdW-DF2": [11.7, 12.0, 12.3], "r²SCAN+rVV10": [11.2, 11.7, 12.0], "optB88-vdW": [12.1, 12.4, 12.6], "RPBE": [11.7, 12.1, 12.4], "range": [0.9, 0.7, 0.6], "range_without_RPBE": [0.9, 0.7, 0.6]}}, "backward": {"rev-vdW-DF2_zero_point_change_to_the_top_eV": -0.04, "rev-vdW-DF2_prefactor_over_the_top_at_300_°C_per_s": "5.0e+13", "log10_rate_constant_per_s": {"rev-vdW-DF2": [-2.7, 0.2, 2.3], "r²SCAN+rVV10": [-4.3, -1.1, 1.2], "optB88-vdW": [-1.7, 1.0, 2.9], "RPBE": [-3.8, -0.7, 1.5], "range": [2.6, 2.1, 1.7], "range_without_RPBE": [2.6, 2.1, 1.7]}}, "from_the_gas": {"about": "Of an ideal gas that is trapped at every collision, and then either leaves or takes this step, on 15 sites a nm².", "collisions_per_site_and_s_at_10_Pa": [4600.0, 4200.0, 3800.0], "log10_chance_per_collision": {"rev-vdW-DF2": [0.0, 0.0, 0.0], "r²SCAN+rVV10": [0.0, 0.0, 0.0], "optB88-vdW": [0.0, 0.0, 0.0], "RPBE": [0.0, 0.0, 0.0], "range": [0.0, 0.0, 0.0], "range_without_RPBE": [0.0, 0.0, 0.0]}}}, "in_rev-vdW-DF2": {"apart": {"Ir(CH2CHCHCH2)(Cp)*": "Ir to 5 Ir; C to 1 Ir (×5)", "Ir(CH2CHCCH2)(Cp)*": "Ir to 5 Ir; C to 1 Ir (×5); C to 2 Ir", "H*": "H to 2 Ir"}, "along_the_path": {"before": {"eV_against_the_top_on_the_structures_mesh": -0.13, "parting_C7–H8_Å": 1.16, "bonded": "Ir to 5 Ir; C to 1 Ir (×6)"}, "top": {"eV_against_the_top_on_the_structures_mesh": 0.0, "parting_C7–H8_Å": 1.46, "bonded": "Ir to 5 Ir; C to 1 Ir (×6)"}, "after": {"eV_against_the_top_on_the_structures_mesh": -0.7, "parting_C7–H8_Å": 2.66, "bonded": "Ir to 5 Ir; C to 1 Ir (×6); H to 1 Ir"}}, "at_the_top": {"bonds_to_the_slab_Å": {"Ir1–Ir(s)": [2.68, 2.68, 2.69, 2.73, 2.75], "C2–Ir(s)": [2.1], "C5–Ir(s)": [2.27], "C7–Ir(s)": [2.26], "C9–Ir(s)": [2.13], "C12–Ir(s)": [2.15], "C14–Ir(s)": [2.15]}, "own_bonds_Å": {"C2–C5": 1.49, "Ir1–C7": 2.1, "C5–C7": 1.44, "Ir1–H8": 1.66, "C7–C9": 1.47, "C12–C14": 1.5, "C14–C16": 1.45, "C16–C18": 1.38, "Ir1–C20": 2.18, "C12–C20": 1.49, "C18–C20": 1.46}, "bader_charge_e": -0.24, "bader_charges_e": {"Ir1": 0.17, "C2": -0.13, "C5": -0.07, "C7": -0.17, "C9": -0.1, "C12": -0.1, "C14": -0.13, "C16": -0.01, "C18": -0.06, "C20": -0.09}, "work_function_eV": {"clean": 5.53, "with_it": 4.71}, "d_band_centre_of_the_bonded_atoms_when_clean_eV": -2.08, "largest_move_of_a_slab_atom_Å": 0.37, "wavenumbers_cm-1": "666i 50 82 93 102 126 132 157 171 206 310 325 344 364 393 434 505 534 555 585 602 682 694 717 739 744 775 790 817 868 875 889 909 923 957 994 1004 1007 1022 1028 1058 1075 1105 1202 1232 1236 1266 1333 1349 1386 1419 1420 1909 2900 2940 2958 3003 3023 3033 3044 3064 3107 3124", "structure_Å": "Ir1 0.00 0.00 0.93; C2 4.28 -0.28 2.03; H3 4.40 -1.25 2.53; H4 4.88 0.49 2.54; C5 2.86 0.14 1.84; H6 2.55 1.07 2.31; C7 1.85 -0.82 1.47; H8 0.62 -0.82 2.24; C9 2.18 -2.25 1.33; H10 2.96 -2.60 2.03; H11 1.31 -2.91 1.38; C12 -2.35 1.47 2.13; H13 -3.28 1.08 2.57; C14 -2.20 2.95 1.99; H15 -2.96 3.60 2.46; C16 -0.80 3.23 2.28; H17 -0.36 4.23 2.23; C18 -0.14 2.08 2.64; H19 0.89 2.05 3.00; C20 -1.05 0.93 2.60; H21 -1.07 0.20 3.41; Ir(s) -0.09 1.35 -1.40; Ir(s) 0.46 -1.36 -1.41; Ir(s) 2.38 0.41 -0.35; Ir(s) -2.39 0.86 0.07; Ir(s) -1.76 -1.81 0.04; Ir(s) 4.89 -0.46 0.03; Ir(s) 2.94 -2.29 -0.66; Ir(s) -2.90 3.52 0.04"}}, "notes": ["Whatever has over nine atoms other than H is in a wider cell than the rest. Each energy is taken against its own cell's clean slab."], "run_times": ["a search for a fragment's poses with the learned potential PET-MAD (141 atoms): 1,799 s on 16 vCPUs (AMD EPYC).", "a search for a step's saddles with the learned potential PET-MAD, 2 runs (141 atoms): 3,407 to 4,184 s each on 16 vCPUs (AMD EPYC, Intel Xeon).", "rev-vdW-DF2 search for a saddle and its ends in our DFT code, with the learned potential PET-MAD choosing the steps, 3 runs (141 atoms): 1,571 to 4,757 s each on 16 vCPUs (AMD EPYC, Intel Xeon).", "rev-vdW-DF2 relaxation of a slab in our DFT code (120 atoms): 117 s on 16 vCPUs (AMD EPYC).", "rev-vdW-DF2 single point on a slab in our DFT code, with a search for lower electronic states, 3 runs (120 to 141 atoms): 104 to 699 s each on 16 vCPUs (AMD EPYC).", "r²SCAN+rVV10 single point on a slab in our DFT code, with a search for lower electronic states, 2 runs (120 to 141 atoms): 311 to 348 s each on 16 vCPUs (AMD EPYC, Intel Xeon).", "optB88-vdW single point on a slab in our DFT code, with a search for lower electronic states, 2 runs (120 to 141 atoms): 108 to 120 s each on 16 vCPUs (AMD EPYC).", "RPBE single point on a slab in our DFT code, with a search for lower electronic states, 2 runs (120 to 141 atoms): 76 to 165 s each on 16 vCPUs (AMD EPYC, Intel Xeon).", "searches for saddles and their ends with a learned potential, and not DFT (141 atoms): 10 s on one shared H100.", "rev-vdW-DF2 force constants of an adsorbate by finite differences in our DFT code, 4 runs (141 atoms): 1,830 to 2,438 s each on 16 vCPUs (AMD EPYC)."]}